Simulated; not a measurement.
{"formula": "La2Ti4O11", "space_group": "C2/c", "property": "spin–orbit splittings at the band edges", "method": {"name": "r²SCAN with spin–orbit coupling", "program": "dft", "known_error": "In our tests on 11 semiconductors with no atom heavier than tellurium, r²SCAN's split-off energies were typically 5% under the measured ones (in Carrier and Wei, arXiv:cond-mat/0403409), while its gaps are usually too narrow, and its spin splittings have had only one test against measurement (Sakano et al., arXiv:1205.3005)."}, "notes": ["The bands, and so the gap, were made self-consistent with spin–orbit coupling, with no atom moved.", "The crystal has an inversion, which with time reversal keeps every level twofold, so no band's spins are split.", "Coordinates of k are in the reciprocal axes of the conventional cell.", "The remaining notes are on the crystal's structure and ground state.", "In a wide-gap oxide of Ti, V, Nb, Ta, Mo or W, the gap in r²SCAN is typically 0 to 15% below the measured edge of absorption, by our tests."], "structure": {"cell": {"a": 13.886, "b": 5.088, "c": 12.91, "beta": 109.36}, "sites": [["La", "8f", 0.1979, 0.0058, 0.0965], ["Ti", "8f", 0.0299, 0.4535, 0.9029], ["Ti", "8f", 0.1071, 0.0488, 0.3114], ["O", "4e", 0, 0.3391, 0.25], ["O", "8f", 0.0428, 0.1478, 0.6696], ["O", "8f", 0.0673, 0.3546, 0.0556], ["O", "8f", 0.1352, 0.2721, 0.438], ["O", "8f", 0.155, 0.2368, 0.9042], ["O", "8f", 0.2161, 0.1476, 0.2808]], "relaxed_in": "r²SCAN", "starting_structure": "a guess, made by putting other elements into another crystal's structure, and relaxing or resizing it with learned potentials"}, "values": {"r²SCAN_gap_without_the_coupling_eV": 3.64, "r²SCAN_gap_with_the_coupling_eV": 3.64, "valence_top_at": "near k = (0.17, 0, 0.25)", "conduction_bottom_at": "zone-boundary point k = (1, 0, 0)", "valence_spin_splitting_meV": 0, "valence_spin_splitting_coefficient_α_eV_Å": 0, "conduction_spin_splitting_meV": 0, "conduction_spin_splitting_coefficient_α_eV_Å": 0}, "ground_state": {"method": "r²SCAN", "program": "dft", "energy_above_hull_meV_per_atom": 0, "magnetic_order": "none"}, "notes_on_the_results": {"notes": ["Without the coupling, neither edge is a threefold level that lies clear of the other bands, so no split-off energy is given."]}, "run_times": {"this_property": ["r²SCAN+SOC single point with band energies (34 atoms, 30 k-points, with a search for the band edges over many further k-points): 63 s on 16 vCPUs (AMD EPYC)."]}}